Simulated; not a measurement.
{"subject": "MgZnO₂ with F on 1.56% of the O sites (6.6×10²⁰ cm⁻³)", "series": ["Dopants on 1.56% of the O sites of MgZnO₂ (6.6×10²⁰ cm⁻³)", "F on O in MgZnO₂"], "host": {"name": "MgZnO₂", "space_group": "Pmc2_1", "conventional_vectors_ang": {"a": [-3.265, 0.0, 0.0], "b": [0.0, 5.614, 0.0], "c": [0.0, 0.0, -5.153]}, "about": "Its lattice was relaxed beforehand in our DFT code, with r²SCAN. It's an ordered model of an alloy whose real crystals are usually disordered.", "conduction_edge_at": "Γ", "valence_edge_at": "Γ"}, "cell": {"about": "One neutral dopant in a periodic cell with the undoped lattice, so the dopants form an ordered array, all of them substitutional, with no pairs, clusters or compensating defects. It doesn't show whether so much can be dissolved, or how much of it would be active in a real sample. In particular, one neutral dopant can't form a negative DX centre by taking another's electron.", "formula": "Mg32Zn32O63F", "nearest_dopants_apart_ang": 12.2, "vectors_ang": [[6.529, 0.0, 10.305], [6.529, 0.0, -10.305], [6.529, 11.228, 0.0]]}, "structure": {"method": "r²SCAN in VASP 6.6.1 (our patched build), on a k-mesh of 3×3×3, through Γ, with our own optimiser. PBEsol first relaxed 12 starts with no symmetry in a cell of 64 atoms: the dopant on each of the 2 distinct sites, and on the best one or two, with its neighbours moved out or in, with a bond broken in either of two ways, and shaken. r²SCAN then relaxed the lowest few there, each with the symmetry that it nearly had, and the best once more with no symmetry and a bond stretched. The lowest, and up to three others that might be lower at this concentration, were then relaxed in this cell. A form with less symmetry is taken only if it's lower by about 0.03 eV. In r²SCAN, a dopant whose valence differs from the replaced atom's began with a moment, and unless one is given lost it, or was lower without it. A hybrid's own relaxation, which wasn't run, might trap a carrier that this leaves free.", "site": "O 2a, beside 2 Mg and 2 Zn", "point_group": "m", "keeps_the_site's_symmetry": true, "dopant's_move_ang": 0.11, "bonds_ang": ["Mg 2.007", "Mg 2.017", "Zn 2.308", "Zn 2.308"], "the_replaced_atom's_bonds_ang": ["Mg 1.967", "Mg 1.973", "Zn 1.983", "Zn 1.983"], "atoms_near_the_dopant_ang": ["F 0.000 0.000 0.000", "Mg 0.000 -1.884 -0.691", "Mg 0.000 0.111 2.014", "Zn 1.856 1.147 -0.753", "Zn -1.856 1.147 -0.753", "O 0.000 -1.764 2.496", "O -1.638 1.024 2.461", "O 1.639 1.024 2.461", "O 0.000 -1.734 -2.628", "O -1.639 -2.692 -0.080", "O 1.639 -2.692 -0.080", "O 3.277 0.062 -0.068", "O -3.277 0.062 -0.068", "Mg 0.000 0.116 -3.279", "O 1.629 1.016 -2.667", "O -1.629 1.016 -2.667", "O 1.632 2.925 -0.084", "O -1.632 2.925 -0.085", "Zn -1.645 -2.718 1.916", "Zn 1.645 -2.718 1.916", "Mg -3.276 0.108 1.909", "Mg 3.276 0.108 1.909", "Mg -3.275 -1.810 -0.685", "Mg 3.275 -1.810 -0.686", "Zn -1.636 2.922 1.923", "Zn 1.636 2.922 1.923", "Mg 0.000 3.832 -0.681"], "other_forms": [{"energy_over_it_eV": 0.03, "site": "O 2b, beside 2 Mg and 2 Zn", "point_group": "m", "keeps_the_site's_symmetry": true, "dopant's_move_ang": 0.09, "bonds_ang": ["Mg 1.992", "Mg 1.992", "Zn 2.273", "Zn 2.358"]}], "notes": ["Another site or form lies close, and the other methods might prefer it."]}, "lattice_strain": {"method": "r²SCAN in VASP 6.6.1 (our patched build): the doped cell's stress, less the undoped cell's and corrected for the plane waves' cutoff and the forces left on its atoms, over the host's stiffness. This is the strain that would free the cell, to first order, averaged over the dopant's orientations. It includes the free carriers' own effect. The bands below are at the undoped lattice, and the gap's further change is the undoped host's under this strain, in r²SCAN.", "known_error": "Against measured lattices, for 17 dopants in Si, Ge, diamond, GaAs, GaSb and two oxides, the median error in the strain over the dopants' density was 0.25 Å³, or 9%, with every sign right, which passed our check. In those oxides, Nb's in SrTiO₃ was 1% too large, and Sn's in In₂O₃ 37% too small. It has no layered host.", "mean_linear_strain_percent": 0.182, "by_axis_percent": {"along a": 0.163, "along b": 0.183, "along c": 0.199}, "linear_strain_over_the_dopants'_density_ang3": 2.75, "gap's_further_change_eV": -0.018}, "bands": {"method": "Each method is a self-consistent run in VASP 6.6.1 (our patched build) on the structure above, with a Gaussian smearing of 0.08 eV and no spin–orbit coupling. Our own script unfolds its orbitals by projecting them on the host's Bloch states. A doped cell's band edge is where most of the weight of the host's edge state has gone, so the dopant's own states may lie in the gap beyond it. Where the dopant splits degenerate states, an edge or valley is the mean of those that fold onto one k-point of the cell. Changes are from the same cell with no dopant, and an edge's own shift is against the mean potential at the cores of the host's atoms beyond the dopant's neighbours. A share on an atom is that of the weight within all the atoms' spheres. Carriers count as free where over half of their orbital (or 35%, if that gives a whole number of them) lies on the host's few states nearest the edge, or nearly all on its nearest dozen, and the edge itself holds some. Two filled orbitals that share one such state evenly count as one. The plane waves reach 430 eV, with the PAW files F, Mg_GW, O_GW and Zn_GW. The undoped host's Fermi surface for that many carriers comes from fine k-meshes of its primitive cell, in the same method, at 0 K, and gives the rigid bands' values. The unfolded band's shift and slope at one pair of k-points then give the values with the dopant, and those with the same carriers in a uniform background in its place. Those points lie away from the array's Bragg planes, on HSE06's surface for the nearest of 0.5, 1, 2 or 3 carriers in the cell. An ordered array also slows an orbital just by mixing in the host's states that it folds nearby, as a random alloy wouldn't. So the slope is divided by that which the same mixture of up to 14 of the nearest would have in the rigid bands. The Fermi level and the edges keep the array's repulsion between those states, except among nearly level ones, whose mean is taken. The optical mass is ne²/ε₀ωp², with ωp unscreened, so a measured plasma edge lies lower by about √ε∞. It has no enhancement by phonons. None of these functionals has the carriers' dynamical screening, which narrows a real doped crystal's gap, and only the hybrid has part of their exchange. The absorption edge is the lowest vertical transition that the carriers don't block, whether or not it's allowed, with no excitons or band tails. The band that holds no carriers is taken to shift as its edge does. The array folds host states near the conduction edge onto each other, and the dopant's self-consistent potential mixes them. The scattering potential is the root-mean-square matrix element between those that first become nearly level, about 0.78 eV from the edge and 0.56 Å⁻¹ apart, times the cell's volume. Where a second band is nearly level at the same wavevector, the mean includes the element with it too, which may be zero by symmetry. In the Born approximation the rate of scattering between them goes as its square. It isn't a mobility, and says nothing of scattering between other states. It's left out where the dopant mixes them strongly with further levels.", "known_error": "The masses missed our check against measured plasma energies: for 10 pairs of host and dopant, HSE06's median error was 32%, and the meta-GGAs' 19 to 34%. In HSE06, Mo in In₂O₃ got no mass, and counts as a miss. P in Ge was within 1%, Sn in In₂O₃ about 10% too light, C in GaAs 45% too heavy, and Nb in SrTiO₃ 65% too light. Two labs' masses for Al in ZnO themselves differ by a factor of 1.8. The rise of the absorption edge, or of the Fermi level over the valence edge, missed our check: for 10 donors in oxides and GaN, HSE06's was always above the measured one, by a median of 0.24 eV, or 82%, and the meta-GGAs' by 0.23 to 0.29 eV. It had the right order in 39 of the 41 pairs of one lab's samples that differ by over 0.05 eV. The gap's narrowing by carriers missed our check: for Si in β-Ga₂O₃ and Zn in GaAs, HSE06 gave only about 12% of that inferred from measurements, and the meta-GGAs about 5%. In our tests on F in ZnO and Al in Si, a cutoff of 620 eV with finer grids moved the meta-GGAs' change of gap, Fermi level and mass by at most 1%. For Al in 54 atoms of Si, a finer k-mesh moved HSE06's by 3%, 1% and under 1%. The array's shape matters. For 147 dopants in two shapes of cell, scaled to one concentration, r²SCAN's change of gap differed by a median of 0.012 eV (28% of it), and for one in ten by over 0.04 eV, or more than its own size. Between two shapes of cell, for 120 donors and acceptors in r²SCAN, the dopant's effect on the Fermi level differed by a median of 0.006 eV (2% of its depth), and for one in ten by over 0.04 eV (9%). Its effect on the mass differed by under 4% of the mass for nine in ten.", "r²SCAN, a meta-GGA": {"k_mesh": "3×3×3, through Γ", "spin": "It was run without spin.", "outcome": "Each dopant gives 1 free electron to the host's conduction band, or 6.6×10²⁰ cm⁻³.", "undoped_gap_eV": 2.659, "gap_change_eV": -0.059, "conduction_edge": {"shift_eV": -0.069, "weight_kept_percent": 99, "on_the_dopant_percent": 0.6}, "valence_edge": {"shift_eV": -0.01, "weight_kept_percent": 94, "on_the_dopant_percent": 0.0, "split_between": [{"shift_eV": -0.059, "weight_percent": 29}, {"shift_eV": 0.02, "weight_percent": 62}]}, "free_electrons": {"with_the_dopant": {"fermi_level_above_the_conduction_edge_eV": 0.738, "fermi_level_above_the_valence_edge_eV": 3.337, "absorption_edge's_rise_eV": 0.684, "optical_mass_in_electron_masses": 0.445, "unscreened_plasma_energy_eV": 1.43}, "undoped_in_a_uniform_background": {"gap_change_eV": -0.014, "fermi_level_above_the_conduction_edge_eV": 0.754, "absorption_edge's_rise_eV": 0.745, "optical_mass_in_electron_masses": 0.438, "unscreened_plasma_energy_eV": 1.44}, "undoped_with_rigid_bands": {"fermi_level_above_the_conduction_edge_eV": 0.752, "absorption_edge's_rise_eV": 0.757, "optical_mass_in_electron_masses": 0.438, "optical_mass_by_axis": {"along a": 0.429, "along b": 0.448, "along c": 0.439}, "unscreened_plasma_energy_eV": 1.44, "states_at_the_fermi_level_per_eV_cm3": 1.6e+21}, "rigid_bands'_change_with_spin_orbit_coupling": {"fermi_level's_depth_eV": 0.0, "optical_mass_percent": 0}}, "band_at_the_fermi_surface": {"slope_over_the_undoped_band's": 0.99, "with_only_the_seven_nearest_put_down_to_the_array": 0.99, "with_the_array's_own_slowing": 0.97, "weight_kept_percent": 98, "on_the_dopant_percent": 0.8, "mostly_in_its_shell": "s", "on_the_replaced_atom_when_undoped_percent": 1.0}, "scattering_potential_for_electrons_eV_ang3": 96.0}, "TASK, a meta-GGA made for band gaps": {"k_mesh": "3×3×3, through Γ", "spin": "It was run without spin.", "outcome": "Each dopant gives 1 free electron to the host's conduction band, or 6.6×10²⁰ cm⁻³.", "undoped_gap_eV": 3.782, "gap_change_eV": -0.093, "conduction_edge": {"shift_eV": -0.101, "weight_kept_percent": 99, "on_the_dopant_percent": 0.6}, "valence_edge": {"shift_eV": -0.007, "weight_kept_percent": 93, "on_the_dopant_percent": 0.0, "split_between": [{"shift_eV": -0.054, "weight_percent": 30}, {"shift_eV": 0.024, "weight_percent": 61}]}, "free_electrons": {"with_the_dopant": {"fermi_level_above_the_conduction_edge_eV": 0.674, "fermi_level_above_the_valence_edge_eV": 4.362, "absorption_edge's_rise_eV": 0.585, "optical_mass_in_electron_masses": 0.465, "unscreened_plasma_energy_eV": 1.4}, "undoped_in_a_uniform_background": {"gap_change_eV": -0.048, "fermi_level_above_the_conduction_edge_eV": 0.691, "absorption_edge's_rise_eV": 0.648, "optical_mass_in_electron_masses": 0.456, "unscreened_plasma_energy_eV": 1.41}, "undoped_with_rigid_bands": {"fermi_level_above_the_conduction_edge_eV": 0.687, "absorption_edge's_rise_eV": 0.691, "optical_mass_in_electron_masses": 0.458, "optical_mass_by_axis": {"along a": 0.446, "along b": 0.473, "along c": 0.458}, "unscreened_plasma_energy_eV": 1.41, "states_at_the_fermi_level_per_eV_cm3": 1.6e+21}}, "band_at_the_fermi_surface": {"slope_over_the_undoped_band's": 0.99, "with_only_the_seven_nearest_put_down_to_the_array": 0.99, "with_the_array's_own_slowing": 0.97, "weight_kept_percent": 98, "on_the_dopant_percent": 0.8, "mostly_in_its_shell": "s", "on_the_replaced_atom_when_undoped_percent": 1.0}, "scattering_potential_for_electrons_eV_ang3": 110.0}, "LAK, a meta-GGA made for gaps and bonding": {"k_mesh": "3×3×3, through Γ", "spin": "It was run without spin.", "outcome": "Each dopant gives 1 free electron to the host's conduction band, or 6.6×10²⁰ cm⁻³.", "undoped_gap_eV": 2.854, "gap_change_eV": -0.06, "conduction_edge": {"shift_eV": -0.07, "weight_kept_percent": 99, "on_the_dopant_percent": 0.7}, "valence_edge": {"shift_eV": -0.01, "weight_kept_percent": 94, "on_the_dopant_percent": 0.0, "split_between": [{"shift_eV": -0.056, "weight_percent": 30}, {"shift_eV": 0.021, "weight_percent": 61}]}, "free_electrons": {"with_the_dopant": {"fermi_level_above_the_conduction_edge_eV": 0.724, "fermi_level_above_the_valence_edge_eV": 3.518, "absorption_edge's_rise_eV": 0.668, "optical_mass_in_electron_masses": 0.447, "unscreened_plasma_energy_eV": 1.43}, "undoped_in_a_uniform_background": {"gap_change_eV": -0.004, "fermi_level_above_the_conduction_edge_eV": 0.741, "absorption_edge's_rise_eV": 0.74, "optical_mass_in_electron_masses": 0.44, "unscreened_plasma_energy_eV": 1.44}, "undoped_with_rigid_bands": {"fermi_level_above_the_conduction_edge_eV": 0.74, "absorption_edge's_rise_eV": 0.744, "optical_mass_in_electron_masses": 0.44, "optical_mass_by_axis": {"along a": 0.431, "along b": 0.449, "along c": 0.441}, "unscreened_plasma_energy_eV": 1.44, "states_at_the_fermi_level_per_eV_cm3": 1.6e+21}}, "band_at_the_fermi_surface": {"slope_over_the_undoped_band's": 0.98, "with_only_the_seven_nearest_put_down_to_the_array": 0.98, "with_the_array's_own_slowing": 0.97, "weight_kept_percent": 97, "on_the_dopant_percent": 0.9, "mostly_in_its_shell": "s", "on_the_replaced_atom_when_undoped_percent": 1.0}, "scattering_potential_for_electrons_eV_ang3": 110.0}, "no_result": {"HSE06": "It wasn't run in this cell."}, "agreement": "The methods agree on the number of free carriers. At the undoped lattice the gap narrows in r²SCAN, TASK and LAK. Against the rigid bands', the optical mass changes by no more than 8% in r²SCAN, TASK and LAK."}, "run_times": ["PBEsol relaxation of a doped cell in VASP, 12 runs (64 atoms): 359 to 808 s each on 8 vCPUs (AMD EPYC, Intel Xeon).", "r²SCAN relaxation of a doped cell in VASP, 5 runs (64 to 128 atoms): 1,457 to 4,734 s each on 32 vCPUs (AMD EPYC, Intel Xeon).", "r²SCAN bands of the doped cell in VASP (128 atoms): 2,280 s on 32 vCPUs (AMD EPYC).", "r²SCAN bands of the undoped cell in VASP (128 atoms): 1,549 s on 32 vCPUs (Intel Xeon).", "r²SCAN bands of the undoped cell with carriers in a uniform background in VASP (128 atoms): 1,183 s on 32 vCPUs (AMD EPYC).", "TASK bands of the doped cell in VASP (128 atoms): 1,344 s on 32 vCPUs (AMD EPYC).", "TASK bands of the undoped cell in VASP (128 atoms): 2,037 s on 32 vCPUs (AMD EPYC).", "TASK bands of the undoped cell with carriers in a uniform background in VASP (128 atoms): 1,619 s on 32 vCPUs (AMD EPYC).", "LAK bands of the doped cell in VASP (128 atoms): 2,297 s on 32 vCPUs (Intel Xeon).", "LAK bands of the undoped cell in VASP (128 atoms): 1,264 s on 32 vCPUs (AMD EPYC).", "LAK bands of the undoped cell with carriers in a uniform background in VASP (128 atoms): 1,695 s on 32 vCPUs (Intel Xeon).", "r²SCAN stress of the doped cell in VASP (128 atoms): 2,523 s on 32 vCPUs (AMD EPYC).", "r²SCAN stress of the undoped cell in VASP (128 atoms): 3,729 s on 32 vCPUs (AMD EPYC)."]}